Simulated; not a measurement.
{"series": "C6H6* (C6H6 is benzene, C6H6), on the clean faces of conductors", "what_changes": "the face", "about": "These values are gathered from the members' own records, and the series may have further members that aren't given here. A pair of members is compared in the methods that have both. The methods disagree on it if two put it in opposite orders, each by more than any stated margin, and it's otherwise too close to tell if one is within that margin. Signs are counted likewise. A percentage is null where the mean size is within the margin. Agreement between methods doesn't show that they're right.", "quantities": [{"quantity": "the energy of C6H6(g) → C6H6*, in eV", "methods_and_checks": ["Plane-wave PAW DFT. rev-vdW-DF2 made the structures and vibrations, from starts that learned potentials proposed, and r²SCAN+rVV10, optB88-vdW and RPBE are single points on those structures. optB88-vdW is close kin to rev-vdW-DF2, so their agreement shows little, and RPBE has no dispersion, so it binds large fragments too weakly. A star marks what is adsorbed. Each fragment is alone in its cell on a clean face, where a film that grows is crowded and rough. Energies are electronic, with no zero-point energy unless they say so. Against 9 binding energies of H, O and small molecules on Ru, Rh and Ir, derived from measurements, the mean absolute error was 0.33 eV (29% of the mean size) in rev-vdW-DF2, 0.49 (43%) in r²SCAN+rVV10, 0.33 (29%) in optB88-vdW and 0.29 (25%) in RPBE. In rev-vdW-DF2, all of them were too strong. RPBE's error is mostly that of NH₃ and two alkanes, which it binds too weakly or not at all. In rev-vdW-DF2, 7 differences between them of over 0.2 eV (0.61 on average) were 25% off, and 100% had the right sign. So rev-vdW-DF2 missed our pass mark (0.2 eV and 25%, with differences under 50% off and 85% right in sign). Trends between faces are barely tested. No measured case had a halogen, a precursor or a large ligand, or was on Mo or a compound."], "members": [{"member": "Al₃Ti(110)", "rev-vdW-DF2": -0.51, "r²SCAN+rVV10": -0.52, "optB88-vdW": -0.59, "RPBE": 0.19}, {"member": "C49-TiSi₂(021)", "rev-vdW-DF2": -0.49, "r²SCAN+rVV10": -0.51, "optB88-vdW": -0.58, "RPBE": 0.18}, {"member": "C54-TiSi₂(111)", "rev-vdW-DF2": -0.48, "r²SCAN+rVV10": -0.49, "optB88-vdW": -0.57, "RPBE": 0.22}, {"member": "C54-TiSi₂(131)", "rev-vdW-DF2": -1.46, "r²SCAN+rVV10": -1.47, "optB88-vdW": -1.42, "RPBE": -0.1}, {"member": "Co(0001)", "rev-vdW-DF2": -1.63, "r²SCAN+rVV10": -1.61, "optB88-vdW": -1.41, "RPBE": 0.24}, {"member": "CsCl-type RuSi(110)", "rev-vdW-DF2": -0.74, "r²SCAN+rVV10": -0.82, "optB88-vdW": -0.64, "RPBE": 0.68}, {"member": "Cu(111)", "rev-vdW-DF2": -0.57, "r²SCAN+rVV10": -0.81, "optB88-vdW": -0.68, "RPBE": 0.47}, {"member": "Ir(100)", "rev-vdW-DF2": -3.11, "r²SCAN+rVV10": -3.58, "optB88-vdW": -2.9, "RPBE": -1.42}, {"member": "Ir(111)", "rev-vdW-DF2": -2.29, "r²SCAN+rVV10": -2.73, "optB88-vdW": -2.04, "RPBE": -0.5}, {"member": "Ir(211)", "rev-vdW-DF2": -2.67, "r²SCAN+rVV10": -3.14, "optB88-vdW": -2.47, "RPBE": -1.11}, {"member": "Mo(110)", "rev-vdW-DF2": -2.52, "r²SCAN+rVV10": -2.8, "optB88-vdW": -2.33, "RPBE": -0.94}, {"member": "Mo(111)", "rev-vdW-DF2": -1.95, "r²SCAN+rVV10": -2.27, "optB88-vdW": -1.79, "RPBE": -0.43}, {"member": "Mo(321)", "rev-vdW-DF2": -2.47, "r²SCAN+rVV10": -2.82, "optB88-vdW": -2.26, "RPBE": -0.96}, {"member": "Mo₃Si(110)", "rev-vdW-DF2": -0.53, "r²SCAN+rVV10": -0.58, "optB88-vdW": -0.62, "RPBE": 0.25}, {"member": "Mo₅Si₃(110)", "rev-vdW-DF2": -0.53, "r²SCAN+rVV10": -0.62, "optB88-vdW": -0.42, "RPBE": 0.87}, {"member": "Ni(111)", "rev-vdW-DF2": -1.79, "r²SCAN+rVV10": -1.88, "optB88-vdW": -1.63, "RPBE": -0.01}, {"member": "Pt(111)", "rev-vdW-DF2": -2.06, "r²SCAN+rVV10": -2.58, "optB88-vdW": -1.83, "RPBE": -0.23}, {"member": "Rh(100)", "rev-vdW-DF2": -2.91, "r²SCAN+rVV10": -3.36, "optB88-vdW": -2.76, "RPBE": -1.21}, {"member": "Rh(111)", "note": "In DFT 1 of its 2 starts didn't stay whole, and the lowest of those became cyclo[CCHCHCHCHCH]* + H*, so this minimum may be a high and short-lived one, whose energy is no guide to how strongly the face binds it.", "rev-vdW-DF2": -2.39, "r²SCAN+rVV10": -2.81, "optB88-vdW": -2.21, "RPBE": -0.61}, {"member": "Rh(211)", "rev-vdW-DF2": -2.54, "r²SCAN+rVV10": -2.94, "optB88-vdW": -2.4, "RPBE": -0.98}, {"member": "Ru(0001)", "rev-vdW-DF2": -2.45, "r²SCAN+rVV10": -2.83, "optB88-vdW": -2.2, "RPBE": -0.64}, {"member": "Ru(10-11)", "rev-vdW-DF2": -2.67, "r²SCAN+rVV10": -3.08, "optB88-vdW": -2.39, "RPBE": -0.83}, {"member": "Ru(10-15)", "rev-vdW-DF2": -2.53, "r²SCAN+rVV10": -2.88, "optB88-vdW": -2.37, "RPBE": -0.93}, {"member": "TiN(100)", "rev-vdW-DF2": -0.64, "r²SCAN+rVV10": -0.78, "optB88-vdW": -0.77, "RPBE": 0.36}, {"member": "TiSi(210)", "rev-vdW-DF2": -0.65, "r²SCAN+rVV10": -0.69, "optB88-vdW": -0.73, "RPBE": 0.22}, {"member": "Ti₅Si₃(0001)", "note": "It has no spin in r²SCAN+rVV10, which would make the slab a stronger magnet. Its energy includes rev-vdW-DF2's change with spin less the clean slab's, of -0.01 eV. It had the program's warning on its electronic state: unconfirmed state.", "rev-vdW-DF2": -1.93, "r²SCAN+rVV10": -2.06, "optB88-vdW": -1.8, "RPBE": -0.38}, {"member": "W(110)", "rev-vdW-DF2": -2.53, "r²SCAN+rVV10": -2.95, "optB88-vdW": -2.29, "RPBE": -0.97}, {"member": "hexagonal MoSi₂(10-11)", "rev-vdW-DF2": -0.49, "r²SCAN+rVV10": -0.51, "optB88-vdW": -0.6, "RPBE": 0.24}, {"member": "tetragonal MoSi₂(110)", "rev-vdW-DF2": -0.77, "r²SCAN+rVV10": -0.81, "optB88-vdW": -0.82, "RPBE": 0.3}, {"member": "tetragonal MoSi₂(112)", "rev-vdW-DF2": -0.87, "r²SCAN+rVV10": -0.94, "optB88-vdW": -0.87, "RPBE": 0.23}, {"member": "tetragonal WSi₂(112)", "rev-vdW-DF2": -0.99, "r²SCAN+rVV10": -1.11, "optB88-vdW": -0.99, "RPBE": 0.11}, {"member": "β-Mo₂N(001)", "rev-vdW-DF2": -2.55, "r²SCAN+rVV10": -2.86, "optB88-vdW": -2.49, "RPBE": -0.9}, {"member": "γ-TiAl(110)", "rev-vdW-DF2": -0.48, "r²SCAN+rVV10": -0.5, "optB88-vdW": -0.56, "RPBE": 0.19}], "agreement": {"margin": 0.05, "all methods but RPBE": {"on_each_member's_sign": {"agree": 33, "disagree": 0}, "on_each_pair's_order": {"agree": 462, "disagree": 12, "too_close_to_tell": 54}}, "all methods": {"on_each_member's_sign": {"agree": 17, "disagree": 15, "too_close_to_tell": 1}, "on_each_pair's_order": {"agree": 413, "disagree": 53, "too_close_to_tell": 62}}, "r²SCAN+rVV10 against rev-vdW-DF2": {"on_each_member's_sign": {"agree": 33, "disagree": 0}, "on_each_pair's_order": {"agree": 475, "disagree": 1, "too_close_to_tell": 52}, "mean_difference": -0.217, "mean_absolute_difference_as_percent_of_the_mean_size": 13.5, "mean_absolute_difference_in_changes_between_members_as_percent_of_their_mean_size": 19.7}, "optB88-vdW against rev-vdW-DF2": {"on_each_member's_sign": {"agree": 33, "disagree": 0}, "on_each_pair's_order": {"agree": 470, "disagree": 3, "too_close_to_tell": 55}, "mean_difference": 0.0836, "mean_absolute_difference_as_percent_of_the_mean_size": 8.6, "mean_absolute_difference_in_changes_between_members_as_percent_of_their_mean_size": 14.7}, "RPBE against rev-vdW-DF2": {"on_each_member's_sign": {"agree": 17, "disagree": 15, "too_close_to_tell": 1}, "on_each_pair's_order": {"agree": 425, "disagree": 39, "too_close_to_tell": 64}, "mean_difference": 1.36, "mean_absolute_difference_as_percent_of_the_mean_size": 84.2, "mean_absolute_difference_in_changes_between_members_as_percent_of_their_mean_size": 44.0}}}]}